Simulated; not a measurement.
{"formula": "(NH4)3Ga2(PO4)3", "space_group": "C2/c", "property": "surface energy and band edges", "of": {"face": "(2 0 -1)", "termination": "O, with O at 0.08 Å, O at 0.18 Å and 3 H at 0.54 Å beneath it as cut"}, "method": {"name": "r²SCAN on a slab, with HSE06 for the band edges that are marked so", "program": "dft", "known_error": "In our tests on ten faces, ionisation energies were on average 0.4 eV off in HSE06 and 0.8 in r²SCAN, and up to 1.1 and 1.7 too low (MgO), and seven faces' affinities 0.3 and 0.4 eV off on average, and up to 0.9 and 1.2; the surface energy is untested."}, "notes": ["The band edges are the crystal's own, and leave out the face's states in the gap.", "The cut breaks 4.3 Ga–O (1.98 Å) bonds per nm², besides 4.3 H···O (1.71 to 1.74 Å) hydrogen bonds, for the two new faces together.", "The slab is bare and stoichiometric. A learned potential (PET-OMat) chose its cut and starting positions, from which r²SCAN relaxed it, with its middle held. A reconstruction may have been missed.", "The remaining notes are on the crystal's structure and ground state.", "The gap in r²SCAN is typically 20 to 30% too narrow, by our tests."], "caution": "Some of these results are doubtful; see the notes after them.", "structure": {"cell": {"a": 13.373, "b": 10.222, "c": 9.063, "beta": 110.59}, "sites": [["N", "4e", 0, 0.0975, 0.25], ["N", "8f", 0.1112, 0.2047, 0.9605], ["H", "8f", 0.0415, 0.0347, 0.1998], ["H", "8f", 0.0322, 0.1758, 0.9351], ["H", "8f", 0.0527, 0.1548, 0.3335], ["H", "8f", 0.1125, 0.2568, 0.864], ["H", "8f", 0.1379, 0.2655, 0.0569], ["H", "8f", 0.1592, 0.1228, 0.978], ["Ga", "8f", 0.1669, 0.4249, 0.5781], ["P", "4e", 0, 0.505, 0.25], ["P", "8f", 0.2083, 0.1246, 0.6613], ["O", "8f", 0.0508, 0.4121, 0.3913], ["O", "8f", 0.0805, 0.404, 0.715], ["O", "8f", 0.0925, 0.1023, 0.6443], ["O", "8f", 0.2147, 0.4139, 0.1713], ["O", "8f", 0.2315, 0.0444, 0.5336], ["O", "8f", 0.2369, 0.2702, 0.6548]], "relaxed_in": "r²SCAN", "starting_structure": "a calculated one from the Materials Project", "slab": {"atoms": 192, "thickness_A": 18.5, "surface_cell": {"a": 10.22, "b": 10.5, "gamma": 119.1}}}, "values": {"surface_energy_J_per_m2": 0.33, "ionisation_energy_eV": 7.72, "electron_affinity_eV": 2.69, "ionisation_energy_hse06_eV": 8.57, "electron_affinity_hse06_eV": 2.33, "gap_at_face_eV": 4.53, "filled_surface_states_above_valence_top_eV": 0.39, "empty_surface_states_below_conduction_bottom_eV": 0.12, "tensile_surface_stress_averaged_over_directions_N_per_m": 2.1, "outer_atoms_move_out_from_slab_middle_A": {"O": -0.06}}, "ground_state": {"method": "r²SCAN", "program": "dft", "energy_above_hull_meV_per_atom": 0, "magnetic_order": "none"}, "notes_on_the_results": {"notes": ["Relaxing moves H atoms by up to 1.7 Å, so the values are of a face that has rearranged, and may no longer end as it was cut."]}, "run_times": {"this_property": ["The learned potential PET-OMat, first guess at the structure, which DFT may not use (64 atoms): 15 s on 4 vCPUs (AMD EPYC).", "The learned potential PET-OMat, screening and relaxations of candidate slabs, 4 runs: from 8.0 min (at most 128 atoms, 1 face) to 40 min (at most 200 atoms, 6 faces) on 16 vCPUs, summing to 74 min.", "r²SCAN relaxation in a fixed cell, 6 runs (4 k-points, cell with vacuum): from 45 s (128 atoms, 13 steps) to 2.6 min (128 atoms, 12 steps) on 16 vCPUs, summing to 11 min.", "r²SCAN single point, 11 runs: from 9 s (64 atoms, 36 k-points) to 88 s (192 atoms, 9 k-points, cell with vacuum) on 16 vCPUs, summing to 6.2 min.", "r²SCAN single point with band energies, 4 runs: from 7 s (64 atoms, 12 k-points, bands at 1 k-point) to 2.9 min (192 atoms, 9 k-points, bands at 17 k-points, cell with vacuum) on 16 vCPUs, summing to 7.5 min.", "HSE06 single point, 3 runs: from 35 s (64 atoms, 12 k-points) to 2.8 min (128 atoms, 4 k-points, cell with vacuum) on 16 vCPUs (Intel Xeon), summing to 5.4 min.", "Together these used 28 vCPU-hours.", "These runs were for 3 cuts of its faces together."]}}